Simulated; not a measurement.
{"property": "the formation energy and dipole of a step, from a vicinal face", "crystal": "fcc Ni", "terrace": "(111)", "step": "the B step (close-packed, with a triangular microfacet)", "vicinal_face": "(221)", "PBEsol_sizes_ang": {"terraces' width": 7.07, "step's period": 2.45, "step's height": 2.0}, "series": ["The B step (close-packed, with a triangular microfacet) on Ni(111), by the terraces' width", "The B step (close-packed, with a triangular microfacet) between (111) terraces, on the (221) faces of fcc crystals, by the crystal"], "method": "Plane-wave PAW DFT in VASP 6.6.1, in r²SCAN+rVV10, PBEsol, RPBE and LDA, with the dataset Ni (made for PBE), a cutoff of 400 eV and 0.3 eV of first-order Methfessel–Paxton smearing, from which the energies are extrapolated to none. In rVV10, b is 11.95. PBEsol relaxed the atoms, keeping their symmetry, until no force passed 0.007 eV/Å, with rough real-space projectors and 40 k-points in the whole zone. Each method's energy is a single point on that structure, stretched to the method's own bulk lattice, on 224 k-points in PBEsol and as dense a mesh in the others. Each slab's energy includes a small correction for the truncation of its Ewald sum. The runs began ferromagnetic, with collinear spins. There is no spin–orbit, zero-point or thermal term. No reconstruction was tried, though some real faces and edges have one.", "definitions": "A vicinal face is a regular staircase of terraces and steps, each one layer high. The step's energy is the face's energy less that of its terraces, for each period or length of step, so it includes the steps' interaction at this spacing. The terraces' part is read from a straight line through the energies of relaxed flat slabs of 4 to 13 layers, whose single points have 2025 k-points, at as many Ni atoms for the area projected on the terrace. That fit, and the mean that gives the terrace's work function, weight the thicker slabs more. The dipole is the fall in the work function from the flat terrace's, times the face's area for each period of step and the vacuum's permittivity, and is positive with its positive end outward. Each slab was cut from the bulk crystal with a centre of inversion, so that its two faces are alike, and no atom is held. Lengths are in Å, and atoms are listed from the outermost in. Neighbours are those within 2.94 Å as cut. An atom's move and the mean change in its distances to them are from the slab as cut. Its d centre is the mean energy of its filled d states, relative to the Fermi level. Its moment is that within its PAW sphere.", "known_errors": "This method missed our check against 13 measured step energies, some of which are free energies at high temperature. r²SCAN+rVV10's median error was 17% (PBEsol 11%, LDA 14%, RPBE 41%), within our mark of 20%, but only 61% of clearly different pairs came in the right order, where we asked for 80%. Its eight values on Cu, Ag, Pt and Pb were all within 20%, and two on TiN(100) within 31%. On Nb(110) it was five times the measured value, whose surface probably held oxygen. Its dipoles were 28% under the measured one on Cu(111), and 76% under on Pt(111). In PBEsol tests, steps' energies on Cu(111), Cu(100), Ru(0001), Mo(110) and Ir(111) stayed within ±1.5% in slabs 16 to 24 Å thick. Al's were up to 17% higher at 18 Å than at 24 Å with a denser k-mesh and wider smearing, and their dipoles were up to 3.5 times as large, or of the other sign. From 24 to 36 Å, four of Al's then stayed within ±3%, though their dipoles still moved by 10 to 28%. One on Ir(110) varied by ±9% from 18 to 30 Å, one on Pb(100) by ±10% from 18 to 24 Å, and one on Pb(111) by ±13% from 18 to 36 Å. On wide terraces of Cu and Ag, a k-mesh 1.7 times as dense each way moved them by 1 to 3%. Relaxing in each method moved those on Cu, Ru, Mo and TiN(100) by at most 0.5%. None of 13 steps found a lower structure when shaken in a cell twice as long.", "step_energy_meV_per_period": {"r²SCAN+rVV10": 421, "PBEsol": 420, "RPBE": 333, "LDA": 447}, "step_energy_meV_per_ang": {"r²SCAN+rVV10": 171.6, "PBEsol": 171.7, "RPBE": 132.6, "LDA": 184.6}, "agreement": "The methods agree on its sign, and their range is 28% of their mean.", "changes_in_PBEsol's_energy_per_period_in_numerical_checks": {"a slab about 13 Å thick in place of 18": "+2 meV (0%)", "a k-mesh about 1.25 times as coarse each way": "+1 meV (0%)", "the two flat slabs of the nearest thicknesses in place of the line through all": "+0 meV (0%)"}, "vicinal_face's_surface_energy_J_per_m2": {"r²SCAN+rVV10": 2.708, "PBEsol": 2.586, "RPBE": 1.901, "LDA": 2.812}, "vicinal_face's_work_function_eV": {"r²SCAN+rVV10": 4.64, "LDA": 5.17}, "step_dipole_debye_per_period": {"r²SCAN+rVV10": 0.158, "LDA": 0.156}, "left_out": "That work function and the dipole aren't given in PBEsol and RPBE, where the runs met their tolerance on the energy before the densities had settled enough for those.", "in_PBEsol": {"missing_neighbours_per_period_beyond_the_terraces'": 2.0, "estimate_from_the_terrace's_energy_and_square_roots_of_neighbour_counts_meV_per_period": 557, "fall_in_the_step's_energy_by_relaxation_meV_per_period": 52, "slab": {"face": "(221)", "atoms": {"Ni": 30}, "thickness_in_the_terrace's_layers": 9.0, "cell_ang": [[2.448, 0.0, 0.0], [0.0, 7.344, 0.0], [0.0, 0.0, 28.7]], "upper_face's_atoms_that_lack_neighbours": ["Ni at 0.61 0.17 22.60; 7 neighbours; moved by +0.00 -0.04 -0.12; bonds -1.9%; d centre -1.69 eV; 0.74 μB", "Ni at 1.84 5.51 22.10; 9 neighbours; moved by +0.00 +0.00 -0.04; bonds -0.8%; d centre -1.84 eV; 0.69 μB", "Ni at 0.61 3.49 21.55; 9 neighbours; moved by +0.00 +0.02 -0.01; bonds -0.6%; d centre -1.83 eV; 0.69 μB", "Ni at 1.84 1.47 21.01; 11 neighbours; moved by +0.00 +0.04 +0.03; bonds -0.3%; d centre -2.02 eV; 0.62 μB"]}}, "terrace's_surface_energy_J_per_m2": {"r²SCAN+rVV10": 2.426, "PBEsol": 2.298, "RPBE": 1.683, "LDA": 2.5}, "terrace's_work_function_eV": {"r²SCAN+rVV10": 4.96, "PBEsol": 5.21, "RPBE": 4.83, "LDA": 5.5}, "bulk_lattices_ang": {"r²SCAN+rVV10": {"a": 3.47}, "PBEsol": {"a": 3.462}, "RPBE": {"a": 3.554}, "LDA": {"a": 3.426}}, "bulk_moments_muB": {"r²SCAN+rVV10": 0.73, "PBEsol": 0.63, "RPBE": 0.66, "LDA": 0.6}, "run_times": ["r²SCAN+rVV10 fit of a bulk lattice, in VASP (1 atoms): 470 s on 16 vCPUs (AMD EPYC).", "PBEsol fit of a bulk lattice, in VASP (1 atoms): 123 s on 16 vCPUs (AMD EPYC).", "RPBE fit of a bulk lattice, in VASP (1 atoms): 62 s on 16 vCPUs (Intel Xeon).", "LDA fit of a bulk lattice, in VASP (1 atoms): 122 s on 16 vCPUs (AMD EPYC).", "PBEsol relaxation of a slab, in VASP, 12 runs (4 to 30 atoms): 81 to 2,156 s each on 16 vCPUs (AMD EPYC, Intel Xeon).", "r²SCAN+rVV10 single point of a slab, in VASP, 13 runs (4 to 30 atoms): 374 to 10,462 s each on 16 vCPUs (AMD EPYC, Intel Xeon).", "PBEsol single point of a slab, in VASP, 13 runs (4 to 30 atoms): 95 to 4,394 s each on 16 vCPUs (AMD EPYC).", "RPBE single point of a slab, in VASP, 11 runs (4 to 30 atoms): 90 to 5,194 s each on 16 vCPUs (AMD EPYC).", "LDA single point of a slab, in VASP, 13 runs (4 to 30 atoms): 121 to 3,393 s each on 16 vCPUs (AMD EPYC, Intel Xeon)."]}